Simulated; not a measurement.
{"formula": "CsFeRuAs2", "space_group": "I-4m2", "property": "relaxed structure and formation energy", "method": {"name": "r²SCAN", "program": "dft", "known_error": "On magnetic metals in our tests, it missed measured formation enthalpies by 0.08 eV per atom and volumes by 2% on average. Its competing phases and elements may have used any of our builds. Put on one zero, their energies agreed within 0.13 meV per atom in nine of ten, but about one magnetic run in fifty ended in another state."}, "notes": ["A learned potential took the relaxation's first steps, and DFT finished it. No distortion of lower symmetry was looked for, except any that an order of spins or orbitals brings, so the crystal may be unstable against one.", "The hull is built from a list of measured and predicted phases of these elements, in the same method. Most of those were relaxed by a learned potential and then loosely by DFT, which in a few left the potential's cell as it was.", "In our tests the cohesive energies of 22 transition metals missed by 0.4 eV per atom on average, and a compound carries its elements' errors in proportion.", "The states at the Fermi level are averaged over about 0.1 eV.", "Our list of phases has no other structure of this formula, so none was compared.", "r²SCAN puts the magnetic metals Cr, Fe and Co too low in energy beside many of their compounds, so one that has been made can seem unstable, most of all where that element is among its competing phases. In our tests, the formation energies of CoSb, Co₂P, Zr₂Co, HfCo₂, FeGe, FeSi and Cr₃Si lay about 0.1 to 0.2 eV per atom above measured ones, but those of Pt's alloys with Cr or Fe (CrPt₃, FePt, FePt₃ and Fe₃Pt) lay about as far below.", "r²SCAN can give a metal moments that are too large, or that the real one lacks, and can choose the wrong order."], "caution": "Some of these results are doubtful; see the notes after them.", "values": {"formation_energy_eV_per_atom": -0.407, "energy_above_hull_meV_per_atom": 42, "cohesive_energy_eV_per_atom": 3.88, "band_gap_eV": 0.0, "states_at_fermi_level_per_eV_per_atom": 0.38, "unenhanced_sommerfeld_coefficient_mJ_per_K2_per_mol_of_atoms": 0.89, "density_g_per_cm3": 6.25, "volume_Å3_per_atom": 23.37, "magnetic_order": "antiferromagnetic", "kind_of_order_is_decided_in_this_method": true, "net_moment_μB_per_formula_unit": 0.0, "dimensions_of_bonding": 3, "is_polar": false, "nearest_neighbours_Å": {"Fe–As": 2.42, "Ru–As": 2.42, "Cs–As": 3.66}, "neighbours": {"Cs": "8 As at 3.66 Å [distorted CsAs₈ cube]", "Fe": "4 As at 2.42 Å and 4 Ru at 2.75 Å [FeAs₄ tetrahedron]", "Ru": "4 As at 2.42 Å and 4 Fe at 2.75 Å [RuAs₄ tetrahedron]", "As": "2 Fe at 2.42 Å, 2 Ru at 2.42 Å and 4 Cs at 3.66 Å"}, "shortest_distances_of_other_pairs_Å": {"Cs–Cs": 3.89, "Fe–Fe": 3.89, "Ru–Ru": 3.89}, "lowest_mixture_of_other_formulas": [{"formula": "CsFe2As2", "space_group": "I4/mmm", "share_of_atoms": 0.5, "formation_energy_eV_per_atom": -0.406, "structure_is_from": "the Materials Project"}, {"formula": "CsRu2As2", "space_group": "I4/mmm", "share_of_atoms": 0.5, "formation_energy_eV_per_atom": -0.492, "structure_is_from": "the Materials Project"}], "energy_above_that_mixture_meV_per_atom": 42}, "structure": {"cell": {"a": 3.895, "c": 15.407}, "sites": [["Cs", "2a", 0, 0, 0], ["Fe", "2c", 0, 0.5, 0.25], ["Ru", "2d", 0, 0.5, 0.75], ["As", "4e", 0, 0, 0.3432]], "relaxed_in": "r²SCAN", "before_relaxation": {"source": "a calculated one from the Open Quantum Materials Database", "space_group": "I-4m2", "cell": {"a": 3.924, "c": 15.223}, "sites": [["Cs", "2a", 0, 0, 0], ["Fe", "2c", 0, 0.5, 0.25], ["Ru", "2d", 0, 0.5, 0.75], ["As", "4e", 0, 0, 0.343]]}}, "notes_on_the_results": {"notes": ["Through its 4 As, Fe shares edges with 4 Ru, and corners with 4 Fe (Fe–As–Fe 107°). Through its 4 As, Ru shares edges with 4 Fe, and corners with 4 Ru (Ru–As–Ru 107°). That count leaves out Cs.", "The formation energy is relative to bcc Cs, ferromagnetic bcc Fe, hcp Ru and black As (not its usual form).", "Against the structure on which the magnetic orders were first compared, the lowest one's relaxation strains the crystal by up to 1.6%."]}, "run_times": {"relaxation_and_ground_state": ["The learned potential PET-OMat, first guess at the structure, which DFT may not use (5 atoms): 14 s on 4 vCPUs (AMD EPYC).", "r²SCAN single point (5 atoms, 72 k-points, spin-polarised): 78 s on 4 vCPUs (Intel Xeon).", "r²SCAN relaxation, 3 runs (spin-polarised): from 20 s (10 atoms, 200 k-points, 5 steps) to 44 s (10 atoms, 160 k-points, 7 steps) on 16 vCPUs (Intel Xeon), summing to 85 s.", "r²SCAN single point, 7 runs: from 6 s (5 atoms, 400 k-points, light settings) to 27 s (5 atoms, 800 k-points, spin-polarised) on 4 vCPUs (Intel Xeon), summing to 2.3 min.", "r²SCAN single point, 3 runs (spin-polarised): from 32 s (10 atoms, 400 k-points) to 1.9 min (20 atoms, 144 k-points, light settings) on 16 vCPUs (Intel Xeon), summing to 3.0 min.", "r²SCAN single point with band energies (10 atoms, 400 k-points, bands at 173 k-points, spin-polarised): 77 s on 16 vCPUs (Intel Xeon).", "Together these used 1.8 vCPU-hours."]}}